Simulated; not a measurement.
{"film": "amorphous Ga–Zn oxide (Ga:Zn = 1:2)", "defect": "one added H", "method": "Plane-wave PAW DFT in VASP 6.6.1, with the potentials In_d, Ga_d_GW, Zn, O and H, at 450 eV, in a periodic amorphous cell of about 72 metal atoms, made self-consistent at the one k-point (¼, ¼, ¼). Each run begins with a rough one in PBEsol, which in a charged cell gives a BRMIX warning, as it starts from neutral atoms. Every run is a single point at a structure that r²SCAN relaxed in our DFT code, in a cell that a learned potential had quenched. A defect's structure is a minimum from a search about one site. It needn't be the lowest there, nor its charge the stable one. The cell has one defect for about 100 O, and a uniform background cancels any charge. Its O are matched to the perfect film's by the least movement, which also names any vacant site, and a distance from the defect is from the nearest of that site and its H. r²SCAN and LAK are meta-GGAs, and HSE06 is a screened hybrid. A quadrupole coupling, as NMR sees it, is C_Q = eQV_zz/h, where V_zz is the largest principal value in size of the electric field gradient at the nucleus, with the atoms at rest and no spin. η is that tensor's asymmetry, from 0 to 1, and near 1 the sign of C_Q means little. Q is 2.85783 for ²H, −25.58 for ¹⁷O, 772 for ¹¹⁵In, 107 for ⁷¹Ga and 122 for ⁶⁷Zn, in mb (Pyykkö, Mol. Phys. 116, 1328, 2018), the last good to 8%. The cores are frozen, so their polarisation is left out. The atoms described are any H, any hydroxyl's O, the nearest metal to any H on metal and, where electrons are trapped, the nearby metal or pair of metals whose spheres gain most s electrons in r²SCAN. Beside an H, those must also match the metals that hold the electrons in our DFT code. If that leaves no O or no metal, the most changed one is added, which is that within 4 Å whose 1s level the defect moves most, up or down. In, Ga and Zn count as bonded to O within 2.65, 2.35 and 2.5 Å, and to H within 2.45, 2.2 and 2.25, and H to O within 1.3.", "film's_making": "The film is modelled by 7 cubic, periodic and stoichiometric cells of 156 atoms, with no surface and no hydrogen of their own. A learned potential cooled each from a melt, at 30 K/ps from 1,900 to 700 K, at no pressure. Most compositions were cooled more slowly, but those like this one then tend to crystallise. 1 more of this film's cells was dropped for beginning to crystallise. r²SCAN relaxed the cells to zero pressure, though a cube keeps a shear stress of about 1 GPa, and aged them: it put a vacancy (neutral, and +2) or a proton at each O, or a hydride beside each metal atom, relaxed, undid that and relaxed again, and kept any form that was over 0.04 eV lower with no O–O or metal–metal bond. A wider search can still find lower ones. A sputtered or ALD film isn't made so, and its structure may differ.", "known_errors": "Against PySCF's r²SCAN with all electrons in 11 small molecules, the gradients at In, Ga and Zn were on average 10 to 12% too small with the usual potentials, and 2 to 4% with semicore ones, which free the next s and p shells. With either they were about 4% too small at O, and 3% too large at H. In four cells of amorphous InGaZnO₄, semicore potentials raised In's by 10%, Ga's by 9% and Zn's by 4%. No value here is corrected for that. In five defects' cells with the usual potentials, a cutoff of 600 eV or four k-points moved an element's in r²SCAN by under 1% on average. No larger cell was tried, and no second code has repeated a film.", "lab_check": "Against seven measured couplings of Zn, Ga and O in crystalline oxides and hydroxides, r²SCAN's median miss was 20%, which misses our bar of 15%, LAK's 20% and HSE06's 18%. r²SCAN's were 20 to 26% too small at three Ga, 43% at the one Zn, and up to 17% too large at three O. With semicore potentials, which we tried afterwards, its median miss was 18%. We found none at In or H, or in a film.", "series": "Quadrupole couplings: added H atoms in amorphous Ga–Zn oxide (Ga:Zn = 1:2)", "cell": {"name": "cell 5, site 116", "atoms_with_no_defect": "Ga24 Zn48 O84", "side_Å": 12.67, "film's_density_g/cm³": 5.14}, "charge": "−1", "hydrogen_is": "H on metal", "atoms_within_4_Å_of_the_defect_or_described_below,_by_their_numbers_in_this_cell,_xyz_in_Å": "H 156: 0.00 0.00 0.00; Zn 48: 1.20 0.45 -1.09; Zn 33: -0.90 -1.01 -1.03; O 145: 0.29 -2.42 -0.23; O 143: -0.19 1.53 -2.02; O 116: -1.03 2.22 0.80; Zn 46: 0.84 2.01 1.40; O 152: 2.28 1.27 0.39; Ga 21: 1.15 -2.04 1.37; O 84: -2.58 -0.86 -0.06; Zn 52: -1.78 -1.02 1.82; O 117: 0.03 -1.20 2.54; Ga 1: -1.33 2.66 -0.98; O 130: 2.03 -0.77 -2.29; O 88: -1.21 -1.16 -2.93; Zn 38: 1.74 -2.51 -1.70; O 94: 2.91 -1.48 1.36; O 76: 0.07 1.70 3.24; Ga 13: -1.65 2.07 2.57; Zn 63: -1.13 0.66 -3.48; Ga 15: 3.44 0.27 1.44; Zn 35: -3.77 0.58 -0.41; O 96: -2.55 0.33 2.97; O 123: 1.38 3.55 -1.10", "about_this_form": ["This form came from a search for H on metal, which usually isn't the lowest at this charge: in r²SCAN a hydroxyl beside a metal–metal bond is often lower."], "nuclei": [{"nucleus": "²H of atom 156", "is": "an H on metal", "neighbours_(and_how_many_O_each_metal_has)": "Zn at 1.68 Å (3 O), Zn at 1.70 Å (3 O); nearest O at 2.45 and 2.54 Å", "C_Q_MHz": {"r²SCAN": -0.039, "LAK": -0.04, "HSE06": -0.041}, "η": {"r²SCAN": 0.73, "LAK": 0.73, "HSE06": 0.71}}, {"nucleus": "¹⁷O of atom 143", "is": "the most changed O within 4 Å", "neighbours_(and_how_many_O_each_metal_has)": "Ga at 1.91 Å (4 O), Zn at 1.94 Å (4 O), Zn at 1.99 Å (3 O), Zn at 2.04 Å (4 O)", "from_the_defect_Å": 2.54, "in_the_perfect_film": "Ga at 1.91 Å (4 O), Zn at 2.00 Å (4 O), Zn at 2.00 Å (4 O), Zn at 2.04 Å (4 O)", "moved_from_there_Å": 0.61, "in_the_perfect_film_in_r²SCAN": {"C_Q_MHz": -1.84, "η": 0.81}, "C_Q_MHz": {"r²SCAN": 2.21, "LAK": 2.16, "HSE06": 2.22}, "η": {"r²SCAN": 0.54, "LAK": 0.6, "HSE06": 0.56}}, {"nucleus": "⁶⁷Zn of atom 48", "is": "the nearest metal to an H on metal", "neighbours": "O at 1.90, 1.99 and 2.00 Å; H at 1.68 Å; nearest metal Zn at 2.56 Å", "from_the_defect_Å": 1.68, "in_the_perfect_film": "O at 1.91, 1.97, 2.00 and 2.26 Å; nearest metal Zn at 2.79 Å", "moved_from_there_Å": 0.56, "in_the_perfect_film_in_r²SCAN": {"C_Q_MHz": 33.1, "η": 0.47}, "C_Q_MHz": {"r²SCAN": 18.9, "LAK": 19.0, "HSE06": 18.9}, "η": {"r²SCAN": 0.85, "LAK": 0.84, "HSE06": 0.93}}], "other_atoms_within_4_Å": {"columns": "the atom (and its neighbours), its distance from the defect in Å, C_Q in MHz in the perfect film in r²SCAN, the same here in r²SCAN, LAK and HSE06, and η here in r²SCAN", "rows": ["Zn 33 (3 O and 1 H, was 4 O) 1.70 14.1 18.8 19.2 19.1 0.62", "O 145 (GaZn3) 2.45 -3.47 -4.08 -3.92 -4.21 0.59", "O 116 (Ga2Zn) 2.57 5.29 5.80 5.54 5.92 0.88", "Zn 46 (4 O) 2.59 24.3 -23.0 -23.4 -23.9 0.99", "O 152 (GaZn3) 2.63 2.35 -2.04 -1.93 -2.17 0.90", "Ga 21 (4 O) 2.71 13.1 16.4 16.6 17.2 0.19", "O 84 (GaZn3) 2.72 1.82 1.99 1.88 2.08 0.66", "Zn 52 (4 O) 2.74 18.0 19.1 19.5 19.4 0.44", "O 117 (GaZn2) 2.81 5.02 5.40 5.07 5.55 0.38", "Ga 1 (4 O) 3.13 22.7 25.1 25.2 25.9 0.64", "O 130 (Zn3) 3.15 4.62 4.86 4.50 5.05 0.30", "O 88 (GaZn2) 3.38 4.39 4.93 4.59 5.09 0.51", "Zn 38 (4 O) 3.50 -35.9 -36.9 -36.9 -39.1 0.71", "O 94 (Ga2Zn) 3.54 4.65 4.74 4.39 4.94 0.72", "O 76 (GaZn2, was GaZn3) 3.66 2.40 2.82 2.77 2.88 0.76", "Ga 13 (5 O) 3.69 -23.5 -23.4 -23.5 -24.3 0.45", "Zn 63 (4 O) 3.72 -13.8 18.1 18.4 18.6 0.40", "Ga 15 (4 O) 3.74 -8.6 -7.3 -7.3 -7.6 0.66", "Zn 35 (4 O) 3.84 29.6 29.2 29.8 29.7 0.19", "O 96 (Ga2Zn2) 3.93 3.02 3.06 2.92 3.17 0.64", "O 123 (GaZn2) 3.96 3.56 3.57 3.36 3.70 0.34"]}, "run_times": ["r²SCAN ground state, with core levels and field gradients, in VASP, 2 runs (156 to 157 atoms): 340 to 606 s each on 16 vCPUs (AMD EPYC).", "LAK ground state, with core levels and field gradients, in VASP (157 atoms): 844 s on 16 vCPUs (AMD EPYC).", "HSE06 ground state, with core levels and field gradients, in VASP (157 atoms): 2,262 s on 16 vCPUs (Intel Xeon)."]}